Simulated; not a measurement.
{"film": "amorphous InGaZnO₄ of low density (5.53 g/cm³)", "defect": "an oxygen vacancy", "method": "Plane-wave PAW DFT in VASP 6.6.1, with the potentials In_d, Ga_d_GW, Zn, O and H, at 450 eV, in a periodic amorphous cell of about 72 metal atoms, made self-consistent at the one k-point (¼, ¼, ¼). Each run begins with a rough one in PBEsol, which in a charged cell gives a BRMIX warning, as it starts from neutral atoms. Every run is a single point at a structure that r²SCAN relaxed in our DFT code, in a cell that a learned potential had quenched. A defect's structure is a minimum from a search about one site. It needn't be the lowest there, nor its charge the stable one. The cell has one defect for about 100 O, and a uniform background cancels any charge. Its O are matched to the perfect film's by the least movement, which also names any vacant site, and a distance from the defect is from the nearest of that site and its H. The O K edge is the absorption of X-rays by one O's 1s electron, in the dipole approximation, as the mean of three polarisations. The cell is made self-consistent, without spin, with a whole 1s electron or half of one taken from that O and from the cell, in the meta-GGA r²SCAN or LAK. With that density held, the empty levels are found at four special k-points. A line's energy is its level, plus the cost in total energy of the whole hole in the same functional, plus one constant for each method, which puts crystalline ZnO's highest peak at 537.6 eV, the median of seven published spectra, which span 1.1 eV. Lines are Gaussians, 1 eV wide at half height, and there are no vibrations or excitations of a second electron. Everything is for 528 to 548 eV. The edge is where the cross-section first reaches 0.25 Mb, the mean energy is weighted by it, and a peak is a maximum that stands out by 3% of the highest. An initial-state shift is the depth of r²SCAN's 1s level with no hole, less the mean in the perfect cell. For that, the levels of the half of the atoms that lie furthest from the defect are aligned with the perfect cell's. The O is the hydroxyl's, or at a vacancy the one within 4 Å whose level the vacancy changes most, up or down. It's compared with the O at the same site of the perfect film. A film's spectrum would be the mean over all its O. The initial-state shifts aren't corrected for the charged defect's periodic images or background. In, Ga and Zn count as bonded to O within 2.65, 2.35 and 2.5 Å, and to H within 2.45, 2.2 and 2.25, and H to O within 1.3.", "film's_making": "The film is modelled by 8 cubic, periodic and stoichiometric cells of 168 atoms, with no surface and no hydrogen of their own. A learned potential cooled each from a melt, at 10 K/ps from 1,900 to 700 K, in a swollen box that it then released, which left it less dense, with wider voids. r²SCAN relaxed the cells to zero pressure, though a cube keeps a shear stress of about 1 GPa, and aged them: it put a vacancy (neutral, and +2) or a proton at each O, or a hydride beside each metal atom, relaxed, undid that and relaxed again, and kept any form that was over 0.04 eV lower with no O–O or metal–metal bond. A wider search can still find lower ones. A sputtered or ALD film isn't made so, and its structure may differ.", "known_errors": "At three sites in r²SCAN with a whole hole, a 3×3×3 mesh in place of the four k-points changed the cross-section by 1% on average, and moved the edge and peaks by at most 0.1 eV, though a faint peak can come or go. No larger cell was tried, and no second code has repeated a spectrum.", "lab_check": "Six measured peaks of crystalline β-Ga₂O₃, In₂O₃ and Mg(OH)₂ were compared with our nearest ones. On the scale that we had fixed beforehand, from the highest peaks of ZnO and MgO, r²SCAN's with a whole hole were 1.0 eV off on average, or 30% of the peaks' spacing, which misses our bar of 15%. That matched different peaks of MgO, so after seeing the spectra we set the scale here on ZnO alone. On it the miss is 0.5 eV (15%) with a whole hole in either functional, which is no fresh test. Half a hole does as well on the oxides, but gives no separate first peak in the hydroxide. The heights weren't checked, and we found no measured spectrum of a film like these or of a defect.", "series": "O K edges: oxygen vacancies in amorphous InGaZnO₄ of low density (5.53 g/cm³)", "cell": {"name": "cell 4, site 86", "atoms_with_no_defect": "In24 Ga24 Zn24 O96", "side_Å": 13.16, "film's_density_g/cm³": 5.53}, "charge": "+2", "metals_about_the_vacant_site_in_the_perfect_film": "InGaZn", "atoms_within_4_Å_of_the_defect_or_described_below,_by_their_numbers_in_this_cell,_xyz_in_Å": "the vacant site: 0.00 0.00 0.00; O 89: -1.33 1.00 -0.52; Ga 47: -1.18 -0.59 -1.50; Zn 50: -1.35 0.92 1.37; O 106: 0.61 -1.15 -1.74; In 16: 1.17 -1.24 1.48; O 122: 2.37 0.02 0.35; O 153: 0.09 0.22 2.50; Ga 31: 2.14 -0.03 -1.50; O 108: -2.19 -1.93 -0.73; O 166: 1.01 -2.94 0.28; Ga 37: -1.54 2.04 -2.11; O 165: -2.93 -0.08 1.78; O 126: -1.70 0.38 -2.97; Ga 25: 1.12 -3.03 -1.55; O 149: -1.19 2.69 2.18; O 94: 0.02 2.91 -2.32; Ga 32: -3.32 -1.62 0.77; O 78: 2.64 1.42 -2.50", "about_this_form": ["The film doesn't go back once this defect is undone, so its changes include a lasting rearrangement."], "O": "atom 153", "is": "the most changed O within 4 Å", "neighbours_(and_how_many_O_each_metal_has)": "Zn at 1.96 Å (4 O), In at 2.08 Å (4 O), In at 2.13 Å (5 O), In at 2.46 Å (5 O)", "from_the_defect_Å": 2.51, "in_the_perfect_film": "In at 2.06 Å (5 O), In at 2.10 Å (5 O), In at 2.12 Å (5 O), Zn at 2.23 Å (5 O)", "moved_from_there_Å": 0.42, "initial-state_shift_in_r²SCAN_eV": 0.77, "of_which_the_change_from_the_perfect_film_eV": 0.72, "absorption_in_the_perfect_film": {"cross-section_in_Mb_at_every_0.5_eV_from_528_eV": {"r²SCAN, whole hole": "0.00 0.00 0.00 0.00 0.00 0.02 0.07 0.16 0.34 0.60 0.78 0.85 0.97 0.94 0.78 0.79 0.82 0.78 0.69 0.65 0.65 0.61 0.59 0.63 0.65 0.58 0.46 0.41 0.44 0.46 0.41 0.35 0.34 0.34 0.30 0.28 0.30 0.32 0.33 0.34 0.33", "r²SCAN, half a hole": "0.00 0.00 0.00 0.00 0.01 0.04 0.10 0.20 0.36 0.55 0.66 0.81 1.03 1.00 0.89 0.89 0.94 0.94 0.88 0.85 0.78 0.72 0.74 0.80 0.82 0.71 0.57 0.57 0.63 0.58 0.48 0.45 0.44 0.38 0.34 0.36 0.36 0.36 0.37 0.37 0.35", "LAK, whole hole": "0.00 0.00 0.00 0.00 0.00 0.03 0.07 0.17 0.36 0.61 0.75 0.83 1.00 0.94 0.76 0.78 0.78 0.72 0.65 0.62 0.61 0.58 0.56 0.58 0.61 0.56 0.46 0.40 0.44 0.47 0.41 0.35 0.34 0.32 0.28 0.28 0.30 0.32 0.33 0.34 0.33"}, "peaks_in_eV_(and_Mb)": {"r²SCAN, whole hole": "534.2 (1.00), 535.9 (0.82), 539.9 (0.65), 542.4 (0.46)", "r²SCAN, half a hole": "534.2 (1.05), 536.3 (0.96), 539.8 (0.83), 542.0 (0.63)", "LAK, whole hole": "534.1 (1.03), 535.7 (0.79), 540.0 (0.61), 542.4 (0.47)"}, "edge_eV": {"r²SCAN, whole hole": 531.79, "r²SCAN, half a hole": 531.69, "LAK, whole hole": 531.74}, "mean_energy_eV": {"r²SCAN, whole hole": 538.37, "r²SCAN, half a hole": 538.6, "LAK, whole hole": 538.36}}, "absorption_with_the_defect": {"cross-section_in_Mb_at_every_0.5_eV_from_528_eV": {"r²SCAN, whole hole": "0.00 0.00 0.00 0.00 0.00 0.04 0.15 0.31 0.50 0.64 0.74 0.79 0.80 0.80 0.88 0.93 0.84 0.78 0.74 0.75 0.75 0.67 0.55 0.49 0.47 0.40 0.36 0.39 0.39 0.38 0.36 0.34 0.31 0.29 0.29 0.30 0.31 0.31 0.31 0.32 0.33", "r²SCAN, half a hole": "0.00 0.00 0.00 0.00 0.01 0.05 0.16 0.37 0.54 0.70 0.76 0.77 0.80 0.84 0.94 0.99 0.99 0.92 0.94 1.03 0.99 0.84 0.72 0.69 0.59 0.49 0.48 0.50 0.51 0.47 0.44 0.40 0.36 0.34 0.34 0.35 0.35 0.34 0.34 0.34 0.36", "LAK, whole hole": "0.00 0.00 0.00 0.00 0.01 0.08 0.21 0.34 0.50 0.62 0.74 0.79 0.81 0.82 0.90 0.89 0.79 0.72 0.71 0.73 0.71 0.62 0.50 0.45 0.44 0.37 0.35 0.39 0.40 0.38 0.35 0.32 0.30 0.29 0.29 0.29 0.30 0.30 0.30 0.31 0.32"}, "peaks_in_eV_(and_Mb)": {"r²SCAN, whole hole": "535.4 (0.93), 541.8 (0.40)", "r²SCAN, half a hole": "535.7 (1.00), 537.6 (1.03), 541.8 (0.51)", "LAK, whole hole": "535.2 (0.91), 537.6 (0.74), 541.8 (0.40)"}, "edge_eV": {"r²SCAN, whole hole": 531.33, "r²SCAN, half a hole": 531.23, "LAK, whole hole": 531.18}, "mean_energy_eV": {"r²SCAN, whole hole": 538.09, "r²SCAN, half a hole": 538.24, "LAK, whole hole": 538.01}}, "change_from_the_perfect_film_eV": {"edge": {"r²SCAN, whole hole": -0.46, "r²SCAN, half a hole": -0.46, "LAK, whole hole": -0.55}, "mean energy": {"r²SCAN, whole hole": -0.28, "r²SCAN, half a hole": -0.36, "LAK, whole hole": -0.35}}, "run_times": ["r²SCAN ground state, with core levels and field gradients, in VASP, 2 runs (167 to 168 atoms): 507 to 605 s each on 16 vCPUs (AMD EPYC, Intel Xeon).", "r²SCAN single point with a core hole, and its absorption at that density, in VASP, 2 runs (167 to 168 atoms): 2,121 to 2,597 s each on 16 vCPUs (AMD EPYC).", "r²SCAN single point with half a core hole, and its absorption at that density, in VASP, 2 runs (167 to 168 atoms): 2,256 to 3,950 s each on 16 vCPUs (Intel Xeon).", "LAK single point with a core hole, and its absorption at that density, in VASP, 2 runs (167 to 168 atoms): 2,867 to 4,225 s each on 16 vCPUs (AMD EPYC).", "LAK ground state, with core levels and field gradients, in VASP, 2 runs (167 to 168 atoms): 904 to 1,085 s each on 16 vCPUs (AMD EPYC)."]}